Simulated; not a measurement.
{"formula": "In12Sn3Bi", "space_group": "P4/mmm", "property": "Mössbauer parameters", "of": {"nucleus": "119Sn"}, "method": {"name": "r²SCAN", "program": "dft", "known_error": "In our tests its isomer shifts missed 27 measured ones by 0.12 mm/s on average, and its splittings were typically a quarter off, and too large for tin(II)."}, "notes": ["The parameters are for atoms at rest. Velocities are for the γ ray of 23.87 keV. The splitting has the sign of eQVzz, for the excited level's tabulated quadrupole moment Q of −132 mb (Stone, IAEA, INDC(NDS)-0833, 2021). A site's number counts its element's sites in the structure's order.", "The isomer shift is against CaSnO₃ or SnO₂, from the density at the nucleus by a straight line that is fitted to the measured shifts of 27 sites. How well it ranks similar crystals hasn't been tested.", "Spin–orbit coupling is left out, which can move the gradients at and beside In, Sn and Bi. In our tests it moved some heavy elements' by next to nothing, and Bi's in Bi₂Se₃ by over half.", "The remaining notes are on the crystal's structure and ground state.", "r²SCAN puts grey tin, the reference for Sn, about 0.1 eV per atom too far below white tin, the metal (against the real difference in Mehl et al., arXiv:2010.07168). So a metal's formation energy can be about 0.1 eV too high for each Sn atom, as our fit to measured intermetallics also finds, with a wide scatter. That changes its energy above the hull only where elemental Sn is a competing phase."], "caution": "The crystal's structure or ground state is in some doubt; see the notes after the results.", "structure": {"cell": {"a": 4.465, "c": 21.815}, "sites": [["In", "1a", 0, 0, 0], ["In", "1b", 0, 0, 0.5], ["In", "2g", 0, 0, 0.2381], ["In", "4i", 0, 0.5, 0.1221], ["In", "4i", 0, 0.5, 0.37], ["Sn", "1c", 0.5, 0.5, 0], ["Sn", "2h", 0.5, 0.5, 0.2545], ["Bi", "1d", 0.5, 0.5, 0.5]], "relaxed_in": "r²SCAN", "starting_structure": "a calculated one from the Alexandria database"}, "values": {"sites": {"Sn1": {"isomer_shift_mm_per_s": 2.8, "quadrupole_splitting_mm_per_s": -0.56, "Vzz_1e21_V_per_m2": 6.77, "asymmetry": 0, "Vzz_axis": "along c"}, "Sn2": {"isomer_shift_mm_per_s": 2.77, "quadrupole_splitting_mm_per_s": -0.46, "Vzz_1e21_V_per_m2": 5.5, "asymmetry": 0, "Vzz_axis": "along c"}}, "mean_isomer_shift_mm_per_s": 2.78}, "ground_state": {"method": "r²SCAN", "program": "dft", "energy_above_hull_meV_per_atom": 67, "magnetic_order": "none"}, "notes_on_the_results": {"notes": ["At Sn1, a coarser mesh of k-points changes the quadrupole splitting by 0.09 mm/s.", "At Sn2, a coarser mesh of k-points changes the quadrupole splitting by 0.04 mm/s.", "By Löwdin's projections, Sn1's valence shell holds 1.56 s and 2.30 p electrons, of which the p orbital along the axis of Vzz holds 0.72 electrons, and the two across it 0.79 each on average; Sn2's valence shell holds 1.56 s and 2.32 p electrons, of which the p orbital along the axis of Vzz holds 0.73 electrons, and the two across it 0.80 each on average. These counts move charge from anions to cations, so they compare only between sites with like neighbours, and to about 0.03 electron. In our tests an imbalance of under 0.2 electron followed the gradient poorly. In a few test crystals an s electron was worth about +3.6 mm/s of shift, and a p electron −0.4.", "The remaining notes are on the crystal's structure and ground state.", "The crystal's relaxation moved far from the starting structure."]}, "run_times": {"this_property": ["r²SCAN single point with electric field gradients, 2 runs (16 atoms): 11 s (256 k-points) and 18 s (392 k-points) on 16 vCPUs (AMD EPYC).", "r²SCAN single point (16 atoms, 512 k-points): 24 s on 16 vCPUs (AMD EPYC).", "Together these used 14 vCPU-minutes."]}}